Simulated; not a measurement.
{"formula": "Hf2Mn3Al", "space_group": "P6_3/mmc", "property": "magnetic ground state among collinear orders", "method": {"name": "r²SCAN", "program": "dft", "known_error": "On metals of V to Ni other than oxides and halides in our tests, it told rightly whether a magnet has a net moment or is an antiferromagnet in 82 of 96, made strong magnets' net moments 14% too large on average, and gave moments to 13 of 22 that have no magnetic order. Its competing phases and elements may have used any of our builds. Put on one zero, their energies agreed within 0.13 meV per atom in nine of ten, but about one magnetic run in fifty ended in another state."}, "notes": ["The moments are spins alone, and a site's is that within a sphere whose radius is about 0.4 of its atom's shortest bond.", "The values with spin–orbit coupling rest on a further run, with no atom moved and the spins started along c. All the others leave it out.", "Plain r²SCAN's moments in the antiferromagnetic metals that we tested were about right where the measured ones are large, but 1 to 2 μB too high where those are about 2 μB or less. Plain r²SCAN also gives moments, small or large, to many metals that have no magnetic order.", "r²SCAN's large moments on Mn made several metals' volumes over 5% too large in our tests."], "caution": "Some of these results are doubtful; see the notes after them.", "values": {"magnetic_order": "antiferromagnetic", "kind_of_order_is_decided_in_this_method": true, "net_moment_μB_per_formula_unit": 0.0, "site_moments_μB": {"Hf": [0.13, -0.13], "Mn": [3.18, -3.18, 3.07, -3.07]}, "with_spin_orbit": {"sizes_of_spin_moments_μB": {"Mn": {"from": 3.06, "to": 3.18}}}, "without_it_on_the_same_k_points": {"sizes_of_spin_moments_μB": {"Mn": {"from": 3.06, "to": 3.18}}}, "list_of_orders": [{"order": "spins opposed in none of the Mn–Mn pairs at 2.56 Å, 2/3 at 2.71 Å, 2/3 at 4.56 Å and 1/3 at 5.13 Å", "energy_meV_per_magnetic_atom": -17.5}, {"order": "the ground state's order (spins opposed in 2/3 of the Mn–Mn pairs at 2.56 Å, 2/3 at 2.71 Å, 2/3 at 4.56 Å and all at 5.13 Å)", "energy_meV_per_magnetic_atom": -15.9}, {"order": "spins opposed in 2/3 of the Mn–Mn pairs at 2.56 Å, 2/3 at 2.71 Å, 2/3 at 4.56 Å and 2/3 at 5.13 Å", "energy_meV_per_magnetic_atom": -12.4}, {"order": "spins opposed in 1/3 of the Mn–Mn pairs at 2.56 Å, 1/3 at 2.71 Å, 1/3 at 4.56 Å and 1/3 at 5.13 Å", "energy_meV_per_magnetic_atom": -10.7}, {"order": "parallel spins on Mn with Hf opposed", "energy_meV_per_magnetic_atom": 0}]}, "structure": {"cell": {"a": 5.18, "c": 8.391}, "sites": [["Hf", "4f", "1/3", "2/3", 0.067], ["Mn", "6h", 0.8281, 0.6562, 0.25], ["Al", "2a", 0, 0, 0]], "relaxed_in": "r²SCAN", "starting_structure": "a calculated one from the Open Quantum Materials Database"}, "ground_state": {"method": "r²SCAN", "program": "dft", "energy_above_hull_meV_per_atom": 2}, "notes_on_the_results": {"notes": ["By their coarse meshes of k-points, the list's energies can be several meV off.", "Spins are opposed in 2/3 of the Mn–Mn pairs at 2.51 Å and in 2/3 at 2.67 Å. The spins form alternating (111) layers, 1.2 Å apart.", "This is the lowest state found from 15 collinear starts. The list's distances and energies, per Mn, are from rougher runs with fewer k-points, on the structure relaxed from parallel spins. With the two compared states relaxed and with the full k-points, this state lies 61 meV per Mn below the state whose large Mn spins are parallel. The order that is lowest in the list has no final run to set against this one, so the pattern of the opposed spins is in doubt. The list leaves out further states, from +8.6 up.", "By our own fit to the orders' energies, the couplings compete. So a non-collinear order, which this search leaves out, is likely to be lower.", "In its magnetic order, a distortion strains the crystal by up to 1.9% and shifts atoms by up to 0.03 Å, which is averaged out in the structure that is given."]}}